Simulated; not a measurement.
{"formula": "Ti6C4Sb", "space_group": "Cmcm", "property": "Mössbauer parameters", "of": {"nucleus": "121Sb"}, "method": {"name": "r²SCAN", "program": "dft", "known_error": "In our tests its isomer shifts missed 16 measured ones by 0.5 mm/s on average, and its quadrupole couplings missed 83 measured ones of various elements, three of them Sb's, by 10% in the median."}, "notes": ["The parameters are for atoms at rest. Velocities are for the γ ray of 37.13 keV. The coupling is eQVzz, for the ground level's tabulated quadrupole moment Q of −543 mb (Stone, IAEA, INDC(NDS)-0833, 2021).", "The isomer shift is against InSb, from the density at the nucleus by a straight line that is fitted to the measured shifts of 16 sites. In our tests that line put InSb itself at +0.47 mm/s, and not at zero. How well it ranks similar crystals hasn't been tested.", "Spin–orbit coupling is left out, which can move the gradients at and beside Sb. In our tests it moved some heavy elements' by next to nothing, and Bi's in Bi₂Se₃ by over half."], "values": {"sites": {"Sb": {"isomer_shift_mm_per_s": 1.53, "quadrupole_coupling_mm_per_s": -4.29, "Vzz_1e21_V_per_m2": 9.79, "asymmetry": 0.36, "Vzz_axis": "along a"}}}, "structure": {"cell": {"a": 3.181, "b": 10.448, "c": 16.55}, "sites": [["Ti", "4a", 0, 0, 0], ["Ti", "4c", 0, 0.1269, 0.25], ["Ti", "8f", 0, 0.275, 0.575], ["Ti", "8f", 0, 0.4676, 0.1431], ["C", "8f", 0, 0.0916, 0.1201], ["C", "8f", 0, 0.3607, 0.0393], ["Sb", "4c", 0, 0.8352, 0.25]], "relaxed_in": "r²SCAN", "starting_structure": "a calculated one from the Alexandria database"}, "ground_state": {"method": "r²SCAN", "program": "dft", "energy_above_hull_meV_per_atom": 20, "magnetic_order": "none"}, "notes_on_the_results": {"notes": ["By Löwdin's projections, Sb's valence shell holds 1.53 s and 3.81 p electrons, of which the p orbital along the axis of Vzz holds 1.18 electrons, and the two across it 1.31 each on average. These counts move charge from anions to cations, so they compare only between sites with like neighbours, and to about 0.03 electron. In our tests an imbalance of under 0.2 electron followed the gradient poorly. In a few test crystals an s electron was worth about −19 mm/s of shift, and a p electron +1."]}, "run_times": {"this_property": ["r²SCAN single point with electric field gradients, 2 runs (22 atoms): 16 s (441 k-points) and 29 s (640 k-points) on 16 vCPUs (AMD EPYC).", "r²SCAN single point (22 atoms, 441 k-points): 27 s on 16 vCPUs (AMD EPYC).", "Together these used 19 vCPU-minutes."]}}